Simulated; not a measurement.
{"series": "Guests making the same hops into vacancies of amorphous Ru₇₂B₂₈: hop 4, between sites of Ru", "what_changes": "the guest", "about": "These values are gathered from the members' own records, and the series may have further members that aren't given here. A pair of members is compared in the methods that have both. The methods disagree on it if two put it in opposite orders, each by more than any stated margin, and it's otherwise too close to tell if one is within that margin. Signs are counted likewise. A percentage is null where the mean size is within the margin. Agreement between methods doesn't show that they're right.", "quantities": [{"quantity": "the energy of putting the guest on that site, against both elements, in eV", "methods_and_checks": ["Plane-wave PAW DFT, on paths that a learned potential proposed, in cells of 100 to 120 atoms that learned potentials quenched. The other methods are single points on them, and PBEsol's and RPBE's are scaled to their own volumes. This missed its check. In 16 cases in Pd–Cu–Si and Fe–Ni–B glasses, changes between guests in the main method's mean activation over the host's own atom were set against those in measured activation energies of diffusion (as tabulated by Faupel et al., Rev. Mod. Phys., 2003). They were off by a mean of 0.92 eV, or 105% of their measured size, and 20 of the 45 over 0.3 eV had the right sign. No barrier, binding, substitution energy or vacancy's energy was checked by itself. Sites differ, and one guest's barriers in one host scatter by a median 60% of their mean."], "members": [{"member": "Be", "r²SCAN": -0.28, "PBEsol": -0.28, "RPBE": -0.31}, {"member": "B", "r²SCAN": 1.42, "PBEsol": 1.41, "RPBE": 1.3}, {"member": "Na", "r²SCAN": 2.39, "PBEsol": 2.74, "RPBE": 2.55}, {"member": "Mg", "r²SCAN": 0.24, "PBEsol": 0.45, "RPBE": 0.32}, {"member": "Al", "r²SCAN": -0.75, "PBEsol": -0.58, "RPBE": -0.68}, {"member": "Si", "r²SCAN": -0.32, "PBEsol": -0.49, "RPBE": -0.32}, {"member": "P", "r²SCAN": -0.05, "PBEsol": -0.04, "RPBE": 0.01}, {"member": "K", "r²SCAN": 4.82, "PBEsol": 4.95, "RPBE": 4.97}, {"member": "Ti", "r²SCAN": -1.65, "PBEsol": -1.48, "RPBE": -1.48}, {"member": "V", "r²SCAN": -1.1, "PBEsol": -0.97, "RPBE": -1.01}, {"member": "Cr"}, {"member": "Mn"}, {"member": "Fe"}, {"member": "Co"}, {"member": "Ni"}, {"member": "Cu", "r²SCAN": 0.55, "PBEsol": 0.51, "RPBE": 0.59}, {"member": "Zn", "r²SCAN": 0.5, "PBEsol": 0.51, "RPBE": 0.6}, {"member": "Ga", "r²SCAN": 0.29, "PBEsol": 0.25, "RPBE": 0.37}, {"member": "Ge", "PBEsol": 0.77, "RPBE": 0.75}, {"member": "Zr", "r²SCAN": -0.86, "PBEsol": -0.74, "RPBE": -0.85}, {"member": "Nb", "r²SCAN": -0.74, "PBEsol": -0.62, "RPBE": -0.72}, {"member": "Rh", "r²SCAN": 0.03, "PBEsol": -0.04, "RPBE": 0.04}, {"member": "Pd", "PBEsol": 0.62, "RPBE": 0.78}, {"member": "Ag", "r²SCAN": 1.68, "PBEsol": 1.67, "RPBE": 1.65}, {"member": "In", "PBEsol": 1.05, "RPBE": 1.04}, {"member": "Sn", "r²SCAN": 0.74, "PBEsol": 0.87, "RPBE": 0.81}, {"member": "Sb", "PBEsol": 1.15, "RPBE": 1.12}, {"member": "La", "r²SCAN": 1.01, "PBEsol": 1.04, "RPBE": 0.89}, {"member": "Hf", "r²SCAN": -1.0, "PBEsol": -0.88, "RPBE": -0.92}, {"member": "Ta", "r²SCAN": -0.92, "PBEsol": -0.77, "RPBE": -0.86}, {"member": "W", "r²SCAN": -0.18, "PBEsol": -0.18, "RPBE": -0.23}, {"member": "Re", "r²SCAN": -0.12, "PBEsol": -0.08, "RPBE": -0.12}, {"member": "Ir", "r²SCAN": 0.02, "PBEsol": 0.01, "RPBE": 0.02}, {"member": "Pt", "r²SCAN": 0.38, "PBEsol": 0.3, "RPBE": 0.36}, {"member": "Au", "r²SCAN": 1.45, "PBEsol": 1.41, "RPBE": 1.36}, {"member": "Bi", "r²SCAN": 2.56, "PBEsol": 2.35, "RPBE": 2.36}]}, {"quantity": "the guest's binding to the vacancy, positive where they attract, in eV", "methods_and_checks": ["Plane-wave PAW DFT, on paths that a learned potential proposed, in cells of 100 to 120 atoms that learned potentials quenched. The other methods are single points on them, and PBEsol's and RPBE's are scaled to their own volumes. This missed its check. In 16 cases in Pd–Cu–Si and Fe–Ni–B glasses, changes between guests in the main method's mean activation over the host's own atom were set against those in measured activation energies of diffusion (as tabulated by Faupel et al., Rev. Mod. Phys., 2003). They were off by a mean of 0.92 eV, or 105% of their measured size, and 20 of the 45 over 0.3 eV had the right sign. No barrier, binding, substitution energy or vacancy's energy was checked by itself. Sites differ, and one guest's barriers in one host scatter by a median 60% of their mean."], "members": [{"member": "Be", "r²SCAN": 0.03, "PBEsol": -0.05, "RPBE": 0.01}, {"member": "B", "note": "The guest's places with and without the vacancy are 1.3 Å apart, so the difference between two sites might count as binding."}, {"member": "Na", "note": "The pair falls from its start with hardly any barrier, so that is no resting place."}, {"member": "Mg", "note": "Its record lists a doubt.", "r²SCAN": 0.2, "PBEsol": 0.22, "RPBE": 0.22}, {"member": "Al", "r²SCAN": 0.07, "PBEsol": 0.21, "RPBE": 0.05}, {"member": "Si", "note": "Its record lists a doubt.", "r²SCAN": 0.44, "PBEsol": 0.36, "RPBE": 0.4}, {"member": "P", "note": "Its record lists a doubt.", "r²SCAN": 0.47, "PBEsol": 0.56, "RPBE": 0.43}, {"member": "K", "note": "The guest's places with and without the vacancy are 2.1 Å apart, so the difference between two sites would count as binding."}, {"member": "Ti", "note": "Its record lists a doubt.", "r²SCAN": 0.04, "PBEsol": -0.02, "RPBE": 0.03}, {"member": "V", "r²SCAN": -0.02, "PBEsol": 0.0, "RPBE": -0.05}, {"member": "Cr"}, {"member": "Mn"}, {"member": "Fe"}, {"member": "Co"}, {"member": "Ni"}, {"member": "Cu", "note": "Its record lists a doubt.", "PBEsol": 0.04, "RPBE": 0.18}, {"member": "Zn", "note": "Its record lists a doubt.", "r²SCAN": 0.34, "PBEsol": 0.24, "RPBE": 0.36}, {"member": "Ga", "note": "Its record lists a doubt.", "r²SCAN": 0.33, "PBEsol": 0.31, "RPBE": 0.31}, {"member": "Ge", "note": "Its record lists a doubt.", "PBEsol": 0.66, "RPBE": 0.47}, {"member": "Zr", "note": "Its record lists a doubt.", "r²SCAN": 0.11, "PBEsol": 0.17, "RPBE": 0.04}, {"member": "Nb", "note": "Its record lists a doubt.", "r²SCAN": 0.16, "PBEsol": 0.08, "RPBE": 0.09}, {"member": "Rh", "r²SCAN": 0.15, "PBEsol": 0.13, "RPBE": 0.15}, {"member": "Pd", "note": "Its record lists a doubt.", "PBEsol": 0.42, "RPBE": 0.55}, {"member": "Ag", "note": "Its record lists a doubt.", "PBEsol": 0.22, "RPBE": 0.17}, {"member": "In", "note": "Its record lists a doubt.", "r²SCAN": 0.11, "PBEsol": 0.2, "RPBE": 0.17}, {"member": "Sn", "note": "Its record lists a doubt.", "r²SCAN": 0.2, "PBEsol": 0.26, "RPBE": 0.22}, {"member": "Sb", "note": "Its record lists a doubt.", "r²SCAN": 0.35, "PBEsol": 0.41, "RPBE": 0.36}, {"member": "La", "note": "The guest's places with and without the vacancy are 1.1 Å apart, so the difference between two sites might count as binding."}, {"member": "Hf", "note": "Its record lists a doubt.", "r²SCAN": 0.31, "PBEsol": 0.22, "RPBE": 0.23}, {"member": "Ta", "note": "Its record lists a doubt.", "PBEsol": 0.07, "RPBE": 0.1}, {"member": "W", "r²SCAN": -0.02, "PBEsol": 0.0, "RPBE": -0.04}, {"member": "Re", "r²SCAN": -0.1, "PBEsol": -0.09, "RPBE": -0.11}, {"member": "Ir", "r²SCAN": 0.04, "PBEsol": 0.08, "RPBE": 0.02}, {"member": "Pt", "note": "Its record lists a doubt.", "r²SCAN": 0.49, "PBEsol": 0.4, "RPBE": 0.49}, {"member": "Au", "note": "Its record lists a doubt.", "r²SCAN": 0.31, "PBEsol": 0.38, "RPBE": 0.3}, {"member": "Bi", "note": "Its record lists a doubt.", "r²SCAN": 0.66, "PBEsol": 0.59, "RPBE": 0.59}]}, {"quantity": "the hop's barrier, in eV", "methods_and_checks": ["Plane-wave PAW DFT, on paths that a learned potential proposed, in cells of 100 to 120 atoms that learned potentials quenched. The other methods are single points on them, and PBEsol's and RPBE's are scaled to their own volumes. This missed its check. In 16 cases in Pd–Cu–Si and Fe–Ni–B glasses, changes between guests in the main method's mean activation over the host's own atom were set against those in measured activation energies of diffusion (as tabulated by Faupel et al., Rev. Mod. Phys., 2003). They were off by a mean of 0.92 eV, or 105% of their measured size, and 20 of the 45 over 0.3 eV had the right sign. No barrier, binding, substitution energy or vacancy's energy was checked by itself. Sites differ, and one guest's barriers in one host scatter by a median 60% of their mean."], "members": [{"member": "Be", "r²SCAN": 0.77, "RPBE": 0.78}, {"member": "B", "note": "Its record lists a doubt.", "r²SCAN": 0.7, "PBEsol": 0.59, "RPBE": 0.65}, {"member": "Na", "note": "The guest hardly rests at its start, as its path rises by under 0.05 eV, on the band or in the single points."}, {"member": "Mg", "note": "Its record lists a doubt.", "r²SCAN": 0.34, "PBEsol": 0.24, "RPBE": 0.27}, {"member": "Al", "r²SCAN": 0.36, "PBEsol": 0.33, "RPBE": 0.29}, {"member": "Si", "note": "Its record lists a doubt.", "r²SCAN": 0.88, "PBEsol": 0.77, "RPBE": 0.87}, {"member": "P", "note": "From both sites the guest relaxed to within 1 Å of one place, so it makes no hop between them."}, {"member": "K", "note": "From both sites the guest relaxed to within 1 Å of one place, so it makes no hop between them."}, {"member": "Ti", "note": "Its record lists a doubt.", "r²SCAN": 1.16, "PBEsol": 1.08, "RPBE": 1.09}, {"member": "V", "r²SCAN": 1.58, "PBEsol": 1.58, "RPBE": 1.5}, {"member": "Cr"}, {"member": "Mn"}, {"member": "Fe"}, {"member": "Co"}, {"member": "Ni"}, {"member": "Cu", "note": "Its record lists a doubt.", "r²SCAN": 0.85}, {"member": "Zn", "note": "Its record lists a doubt.", "r²SCAN": 0.51, "PBEsol": 0.51, "RPBE": 0.49}, {"member": "Ga", "note": "Its record lists a doubt.", "r²SCAN": 0.22, "PBEsol": 0.07}, {"member": "Ge", "note": "Its record lists a doubt.", "r²SCAN": 0.16, "PBEsol": 0.05, "RPBE": 0.08}, {"member": "Zr", "note": "Its record lists a doubt.", "r²SCAN": 0.08, "PBEsol": 0.12, "RPBE": 0.08}, {"member": "Nb", "note": "Its record lists a doubt.", "r²SCAN": 1.22, "PBEsol": 1.11, "RPBE": 1.1}, {"member": "Ru", "r²SCAN": 1.7, "PBEsol": 1.74, "RPBE": 1.56}, {"member": "Rh", "r²SCAN": 1.39, "PBEsol": 1.44, "RPBE": 1.29}, {"member": "Pd", "note": "Its record lists a doubt.", "r²SCAN": 1.09, "PBEsol": 1.1, "RPBE": 1.02}, {"member": "Ag", "note": "Its record lists a doubt.", "r²SCAN": 0.58, "PBEsol": 0.64}, {"member": "In", "note": "Its record lists a doubt.", "r²SCAN": 0.35, "PBEsol": 0.33, "RPBE": 0.3}, {"member": "Sn", "note": "Its record lists a doubt.", "PBEsol": 0.46, "RPBE": 0.46}, {"member": "Sb", "note": "Its record lists a doubt.", "r²SCAN": 0.68, "PBEsol": 0.61, "RPBE": 0.61}, {"member": "La", "note": "From both sites the guest relaxed to within 1 Å of one place, so it makes no hop between them."}, {"member": "Hf", "note": "Its record lists a doubt.", "r²SCAN": 0.52, "PBEsol": 0.41, "RPBE": 0.41}, {"member": "Ta", "note": "Its record lists a doubt.", "r²SCAN": 1.46, "PBEsol": 1.31, "RPBE": 1.29}, {"member": "W", "r²SCAN": 2.01, "PBEsol": 1.91, "RPBE": 1.88}, {"member": "Re", "r²SCAN": 1.99, "PBEsol": 1.9, "RPBE": 1.85}, {"member": "Ir", "r²SCAN": 1.52, "PBEsol": 1.57, "RPBE": 1.38}, {"member": "Pt", "note": "Its record lists a doubt.", "r²SCAN": 1.29, "PBEsol": 1.25, "RPBE": 1.22}, {"member": "Au", "note": "Its record lists a doubt.", "r²SCAN": 0.76, "RPBE": 0.71}, {"member": "Bi", "note": "Its record lists a doubt.", "r²SCAN": 0.26, "PBEsol": 0.15, "RPBE": 0.26}]}, {"quantity": "the energy of forming the vacancy beside the guest and making the hop, over that for the host's own atom, in eV", "methods_and_checks": ["Plane-wave PAW DFT, on paths that a learned potential proposed, in cells of 100 to 120 atoms that learned potentials quenched. The other methods are single points on them, and PBEsol's and RPBE's are scaled to their own volumes. This missed its check. In 16 cases in Pd–Cu–Si and Fe–Ni–B glasses, changes between guests in the main method's mean activation over the host's own atom were set against those in measured activation energies of diffusion (as tabulated by Faupel et al., Rev. Mod. Phys., 2003). They were off by a mean of 0.92 eV, or 105% of their measured size, and 20 of the 45 over 0.3 eV had the right sign. No barrier, binding, substitution energy or vacancy's energy was checked by itself. Sites differ, and one guest's barriers in one host scatter by a median 60% of their mean."], "members": [{"member": "Be", "r²SCAN": -0.97, "PBEsol": -0.88, "RPBE": -0.79}, {"member": "B", "note": "The guest's places with and without the vacancy are 1.3 Å apart, so the difference between two sites might count as binding."}, {"member": "Na", "note": "The guest hardly rests at its start, as its path rises by under 0.05 eV, on the band or in the single points."}, {"member": "Mg", "note": "Its record lists a doubt.", "r²SCAN": -1.57, "PBEsol": -1.72, "RPBE": -1.52}, {"member": "Al", "r²SCAN": -1.41, "PBEsol": -1.62, "RPBE": -1.33}, {"member": "Si", "note": "Its record lists a doubt.", "r²SCAN": -1.25, "PBEsol": -1.33, "RPBE": -1.09}, {"member": "P", "note": "From both sites the guest relaxed to within 1 Å of one place, so it makes no hop between them."}, {"member": "K", "note": "From both sites the guest relaxed to within 1 Å of one place, so it makes no hop between them."}, {"member": "Ti", "note": "Its record lists a doubt.", "r²SCAN": -0.58, "PBEsol": -0.64, "RPBE": -0.5}, {"member": "V", "r²SCAN": -0.1, "PBEsol": -0.16, "RPBE": -0.01}, {"member": "Cr"}, {"member": "Mn"}, {"member": "Fe"}, {"member": "Co"}, {"member": "Ni"}, {"member": "Cu", "note": "Its record lists a doubt.", "r²SCAN": -0.99, "PBEsol": -0.96, "RPBE": -0.93}, {"member": "Zn", "note": "Its record lists a doubt.", "r²SCAN": -1.53, "PBEsol": -1.47, "RPBE": -1.44}, {"member": "Ga", "note": "Its record lists a doubt.", "r²SCAN": -1.81, "PBEsol": -1.98, "RPBE": -1.73}, {"member": "Ge", "note": "Its record lists a doubt.", "PBEsol": -2.35, "RPBE": -1.96}, {"member": "Zr", "note": "Its record lists a doubt.", "r²SCAN": -1.73, "PBEsol": -1.79, "RPBE": -1.53}, {"member": "Nb", "note": "Its record lists a doubt.", "r²SCAN": -0.65, "PBEsol": -0.71, "RPBE": -0.56}, {"member": "Rh", "r²SCAN": -0.46, "PBEsol": -0.43, "RPBE": -0.43}, {"member": "Pd", "note": "Its record lists a doubt.", "PBEsol": -1.06, "RPBE": -1.09}, {"member": "Ag", "note": "Its record lists a doubt.", "r²SCAN": -1.25, "PBEsol": -1.32, "RPBE": -1.21}, {"member": "In", "note": "Its record lists a doubt.", "r²SCAN": -1.47, "PBEsol": -1.61, "RPBE": -1.44}, {"member": "Sn", "note": "Its record lists a doubt.", "r²SCAN": -1.37, "PBEsol": -1.54, "RPBE": -1.33}, {"member": "Sb", "note": "Its record lists a doubt.", "r²SCAN": -1.37, "PBEsol": -1.54, "RPBE": -1.31}, {"member": "La", "note": "From both sites the guest relaxed to within 1 Å of one place, so it makes no hop between them."}, {"member": "Hf", "note": "Its record lists a doubt.", "r²SCAN": -1.49, "PBEsol": -1.55, "RPBE": -1.39}, {"member": "Ta", "note": "Its record lists a doubt.", "r²SCAN": -0.38, "PBEsol": -0.51, "RPBE": -0.37}, {"member": "W", "r²SCAN": 0.33, "PBEsol": 0.17, "RPBE": 0.36}, {"member": "Re", "r²SCAN": 0.39, "PBEsol": 0.25, "RPBE": 0.4}, {"member": "Ir", "r²SCAN": -0.23, "PBEsol": -0.26, "RPBE": -0.2}, {"member": "Pt", "note": "Its record lists a doubt.", "r²SCAN": -0.9, "PBEsol": -0.89, "RPBE": -0.83}, {"member": "Au", "note": "Its record lists a doubt.", "r²SCAN": -1.26, "PBEsol": -1.3, "RPBE": -1.15}, {"member": "Bi", "note": "Its record lists a doubt.", "r²SCAN": -2.1, "PBEsol": -2.18, "RPBE": -1.89}]}]}